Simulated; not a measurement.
{"formula": "BP", "space_group": "F-43m", "property": "relaxed structure and ground state", "method": {"name": "r²SCAN+D3", "program": "dft", "in_general": "The crystal is relaxed with density functional theory in a plane-wave PAW code, using r²SCAN+D3, with spin. That is r²SCAN, a meta-GGA functional, with the D3(BJ) correction for dispersion forces. DFT starts from a learned potential's guess (PET-MAD or PET-OMat) where that lies near the starting structure, and from the starting structure too where the guess goes far. A few collinear magnetic orders are tried wherever a moment survives, and the relaxation keeps the starting symmetry unless such an order lowers it. All this is at 0 K, for perfectly ordered crystals, without zero-point energy, spin–orbit coupling or a Hubbard U. D3 adds an attraction between pairs of atoms, whose strength goes by their elements and their numbers of neighbours. It is used with Becke–Johnson damping and without its three-body term. D4 has one, but its pair terms differ too, since they depend on charges and have other fitted numbers. In the binding between layers, chains or molecules, that difference outweighed the triples in about half of 38 crystals that we compared. For some elements the pairs' strength can change abruptly with the number of neighbours, which put steps of up to 75 meV per atom in the energies of their measured crystals as we scaled the cells. Such steps turned up with Cr, Mn, Fe, Co, Ni, Ge, Mo, Tc, Ru, Pd, In, Sn, W, Re, Tl and Pb, though seldom with some of them."}, "structure": {"cell": {"a": 4.518}, "sites": [["B", "4a", 0, 0, 0], ["P", "4c", 0.25, 0.25, 0.25]], "relaxed_in": "r²SCAN+D3", "starting_structure": "a measured one from the Crystallography Open Database", "before_relaxation": {"space_group": "F-43m", "cell": {"a": 4.55}, "sites": [["B", "4a", 0, 0, 0], ["P", "4c", 0.25, 0.25, 0.25]]}}, "values": {"volume_Å3_per_atom": 11.53, "density_g_per_cm3": 3.01, "formation_energy_eV_per_atom": -0.505, "band_gap_eV": 1.39, "least_direct_gap_eV": 3.62, "magnetic_order": "none"}, "measured": ["Measured at an unlisted temperature: a = 4.538 Å (Wyckoff, Crystal Structures, volume 1, 1963; COD 9008835). The relaxed volume is 1.3% smaller.", "The calculation began from the structure of COD 1541726 (Nature (London) 179, 1075, 1957)."], "notes_on_the_results": {"notes": ["Relaxed BP: space group F-43m, 2 atoms in the primitive cell, 11.53 Å³ per atom, 3.01 g/cm³", "Neighbours: B has 4 P at 1.96 Å. P has 4 B at 1.96 Å.", "Formation energy: −0.505 eV per atom, from α-rhombohedral B (space group R-3m) and black P (space group Cmce; measured enthalpies start from red P or else from white P, which lies higher).", "Magnetism: no moments survive from a start with parallel spins.", "Band gap (r²SCAN+D3): 1.39 eV, indirect, from Γ to a point near k = (0.83, 0, 0). The least direct gap is 3.62 eV, at Γ. Here k is in the reciprocal axes of the conventional cell."]}, "run_times": {"this_calculation": ["r²SCAN+D3 single point, 2 runs (2 atoms): 1 s (12×12×12 k-mesh) and 2 s (7×7×7 k-mesh, spin-polarised) on 4 vCPUs (Intel Xeon).", "r²SCAN+D3 relaxation (2 atoms, 7×7×7 k-mesh, 4 steps): 2 s on 4 vCPUs (Intel Xeon).", "r²SCAN+D3 single point with band energies, 2 runs (2 atoms, 7×7×7 k-mesh): 1 s (bands at 97 k-points) and 1 s (bands at 13 k-points) on 4 vCPUs (Intel Xeon).", "s-dftd3, D3 dispersion energies at several volumes (2 atoms): 1 s on 4 vCPUs (AMD EPYC).", "Together these used 32 vCPU-seconds."]}}